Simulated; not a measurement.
{"formula": "Li2Se", "space_group": "Fm-3m", "property": "relaxed structure and ground state", "method": {"name": "AM05", "program": "VASP 6.6.1", "in_general": "The crystal is relaxed with density functional theory in VASP, a plane-wave PAW code, using AM05, a GGA functional, with spin. DFT starts from a learned potential's guess (PET-MAD or PET-OMat) where that lies near the starting structure, and from the starting structure too where the guess goes far. A few collinear magnetic orders are tried wherever a moment survives, and the relaxation keeps the starting symmetry unless such an order lowers it. All this is at 0 K, for perfectly ordered crystals, without zero-point energy, spin–orbit coupling, a Hubbard U or long-range dispersion forces. VASP gives the energies, forces and stresses, and our own optimiser moves the atoms and the cell, with the stress corrected for the finite cutoff."}, "values": {"volume_Å3_per_atom": 17.81, "density_g_per_cm3": 2.89, "formation_energy_eV_per_atom": -1.225, "band_gap_eV": 2.94, "least_direct_gap_eV": 3.41, "magnetic_order": "none"}, "structure": {"cell": {"a": 5.979}, "sites": [["Li", "8c", 0.25, 0.25, 0.25], ["Se", "4a", 0, 0, 0]], "relaxed_in": "AM05", "starting_structure": "a measured one from the Crystallography Open Database", "before_relaxation": {"space_group": "Fm-3m", "cell": {"a": 6.005}, "sites": [["Li", "8c", 0.25, 0.25, 0.25], ["Se", "4a", 0, 0, 0]]}}, "measured": ["Measured at an unlisted temperature: a = 6.005 Å (Zintl et al., Zeitschrift für Elektrochemie und angewandte physikalische Chemie 40, 588, 1934; COD 1011373). Cells that old were often given in kX units, and so may be 0.2% too short. The relaxed volume is 1.3% smaller."], "notes_on_the_results": {"notes": ["Relaxed Li₂Se: space group Fm-3m, 3 atoms in the primitive cell, 17.81 Å³ per atom, 2.89 g/cm³", "Neighbours: Li has 4 Se at 2.59 Å [LiSe₄ tetrahedron]. Se has 8 Li at 2.59 Å [SeLi₈ cube]. The shortest Li–Li distance is 2.99 Å.", "Formation energy: −1.225 eV per atom, from bcc Li (space group Im-3m) and trigonal Se (space group P3_121).", "Magnetism: no moments survive from a start with parallel spins.", "Band gap (AM05): 2.94 eV, indirect, from Γ to X. The least direct gap is 3.41 eV, at Γ."]}, "run_times": {"this_calculation": ["VASP, AM05 single point, 2 runs (3 atoms): 7 s (5×5×5 k-mesh, spin-polarised, light settings) and 12 s (7×7×7 k-mesh) on 16 vCPUs (AMD EPYC).", "The learned potential PET-OMat, finite-difference Hessian to precondition DFT's relaxation (3 atoms): 13 s on 4 vCPUs (AMD EPYC).", "VASP, AM05 relaxation (3 atoms, 5×5×5 k-mesh, 3 steps): 14 s on 16 vCPUs (AMD EPYC).", "VASP, AM05 single point with band energies (3 atoms, 6×6×6 k-mesh, bands at 52 k-points): 13 s on 16 vCPUs (AMD EPYC).", "Together these used 13 vCPU-minutes."]}}